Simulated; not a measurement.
{"series": "the passivants of one O vacancy (at O238, a vacancy of O) in a stack of SiO₂ on Si(001) (model 2), by the passivant", "what_changes": "the passivant", "about": "These values are gathered from the members' own records, and the series may have further members that aren't given here. A pair of members is compared in the methods that have both. The methods disagree on it if two put it in opposite orders, each by more than any stated margin, and it's otherwise too close to tell if one is within that margin. Signs are counted likewise. A percentage is null where the mean size is within the margin. Agreement between methods doesn't show that they're right.", "quantities": [{"quantity": "the binding energy against the free atoms or radicals, in eV, with the Fermi level at mid-gap in Si", "methods_and_checks": ["Plane-wave PAW DFT, with waves that fade out about a cutoff of 510 eV and end at 561, the one k-point (¼, ¼, ¼) and 0.01 eV of Gaussian smearing. The meta-GGA r²SCAN and the screened hybrid HSE06 each relaxed all the atoms, at a fixed lattice. The learned potential PET-MAD proposed the forms. Each defect is in its lowest held charge, and a group such as OH is whole unless a note says otherwise. A layer's band edges are calculated apart, in the same functional on a k-mesh, and lined up by the potential at its inner atoms. They are the bulk material's, and lack a thin layer's confinement, though a monolayer's are those of the lone sheet. A crystal's have r²SCAN's shift from spin–orbit coupling, which nothing else has, and a glass's lie in the tails of its bands. Against 10 measured activation energies of H₂'s reaction with dangling bonds and of the H's loss, with zero-point terms, HSE06 was 0.35 eV off on average (16% of their size). That missed our marks, but beat predicting no change between like cases. The others' mean misses were: HISS 0.36 eV (17%), r²SCAN 0.39 eV (18%). At the Si and Ge of a channel, its barriers counted from H₂ in the gas were on average 0.33 eV too low (21%), and its energies to free an H atom 0.48 eV too high (18%). Some of the measured barriers count from H₂ dissolved in the oxide, which could move that first error by 0.1 eV (6%) either way. Those are all in Si, SiGe, SiC or SiO₂, and no other material's, passivant's or step's energy was checked. r²SCAN's anharmonic X–H stretches were on average 2.6% from 12 measured ones, some of them on free surfaces. That failed our check, as it did no better between like cases than predicting no change. Against 10 measured levels of dangling bonds at Si and SiC under SiO₂, HSE06 was 0.58 eV off on average (28% of the gap). That failed our check, as it did no better between like cases than predicting no change. On Si its +1/0 levels were on average 0.31 eV too low (28%), and its 0/−1 levels 0.13 eV too high (12%). On SiC those of a C adatom over a second-layer C, which may not be the measured centre, were 2.01 eV too high (62%). Against 46 measured levels of main-group defects in bulk crystals, placed in the middle of such stacks' channels, HSE06 gave a value for 43, and was 0.13 eV off on average (7% of the gap). That missed our marks, but beat predicting no change between like cases. Against 24 measured levels of transition metals placed likewise, HSE06 was 0.18 eV off on average (13% of the gap). That passed our check. Against 9 measured levels in insulators, which are less surely assigned, HSE06 gave a value for 7, and was 0.54 eV off on average (8% of the insulator's calculated gap), mostly too low. That missed our marks, but beat predicting no change between like cases. Against 36 measured valence offsets at insulators, HSE06 was 0.73 eV off on average (36% of their size), mostly too low. That missed our marks, but beat predicting no change between like cases. HSE06's isotropic hyperfine couplings were a median of 22% from 9 measured ones. That missed our marks, but beat predicting no change between like cases. For SiO₂ on Si(001) (model 2), the HSE06 barrier for holes from Si into amorphous SiO₂, as a mean over its interfaces, is 0.73 eV (16%) under the median of 4 laboratories' measurements. For SiO₂ on Si(001) (model 2), the HSE06 barrier for electrons from the valence edge of Si into amorphous SiO₂, as a mean over its interfaces, is 0.51 eV (12%) under the median of 2 laboratories' measurements. "], "members": [{"member": "2 Cl", "note": "In HSE06's charge −1 the passivant has left the defect's own atoms, and bonds to Si120. In HSE06's charge −2 the passivant has left the defect's own atoms, and bonds to Si120. With the passivant: In HSE06 these atoms have left their sites in the clean stack, by up to 2.8 Å: in charge 0, −1 and −2, O256. The energies and levels of such a charge include that rearrangement.", "HSE06": 5.18, "HISS": 5.3}, {"member": "2 F", "HSE06": 8.73, "HISS": 8.96}, {"member": "2 H", "note": "With the passivant: In charge −1 the atoms ended in different forms in HSE06 and r²SCAN, so part of their difference is one of structure.", "HSE06": 4.52, "HISS": 4.68}, {"member": "Cl", "note": "At mid-gap HSE06 has the charge 0 when bare, and +1 with the passivant. In HSE06's charge 0 the passivant has left the defect's own atoms, and bonds to Si131. In HSE06's charge −1 the passivant is beyond a covalent bond's length from every atom of the stack. With the passivant: In HSE06's charge 0 the defect's rebonding has left Si123 short of a bond, about 6 Å away and 1.2 Å into the Si from interface 1, Si(001) under SiO₂. In charge 0 an unpaired electron is centred there. A carrier on such an atom counts as staying at the defect, but the place given and the model of the images don't follow it there. ", "HSE06": 1.8, "HISS": 1.85}, {"member": "F", "note": "At mid-gap HSE06 has the charge 0 when bare, and +1 with the passivant. In HSE06's charge 0 the passivant has left the defect's own atoms, and bonds to Si120.", "HSE06": 3.95, "HISS": 4.16}, {"member": "H", "note": "In HSE06's charge 0 the passivant has left the defect's own atoms, and bonds to Si120. In HSE06's charge −1 the passivant has left the defect's own atoms, and bonds to Si120. With the passivant: In HSE06 these atoms have left their sites in the clean stack, by up to 2.2 Å: in charge 0 and −1, O256. The energies and levels of such a charge include that rearrangement.", "HSE06": 1.71, "HISS": 1.86}, {"member": "H and Cl", "HSE06": 4.5, "HISS": 4.57}, {"member": "H and F", "HSE06": 6.61, "HISS": 6.8}, {"member": "H and NH₂", "HSE06": 4.45, "HISS": 4.57}, {"member": "H and OH", "note": "With the passivant: In HSE06's charge −1 and −2 the defect's rebonding has left Si116 short of a bond, about 5 Å away and 2.3 Å into the Si from interface 1, Si(001) under SiO₂. A carrier on such an atom counts as staying at the defect, but the place given and the model of the images don't follow it there. ", "HSE06": 5.93, "HISS": 6.14}, {"member": "N", "note": "With the passivant: In HSE06 these atoms have left their sites in the clean stack, by up to 2.5 Å: in charge +1, 0 and −1, N258. The energies and levels of such a charge include that rearrangement.", "HSE06": 5.71, "HISS": 5.77}, {"member": "NH", "HSE06": 4.89, "HISS": 4.98}, {"member": "OH", "note": "At mid-gap HSE06 has the charge 0 when bare, and +1 with the passivant.", "HSE06": 3.56, "HISS": 3.75}, {"member": "S", "HSE06": 3.89, "HISS": 3.92}], "agreement": {"margin": 0.05, "all methods": {"on_each_member's_sign": {"agree": 14, "disagree": 0}, "on_each_pair's_order": {"agree": 86, "disagree": 2, "too_close_to_tell": 3}}, "HISS against HSE06": {"on_each_member's_sign": {"agree": 14, "disagree": 0}, "on_each_pair's_order": {"agree": 88, "disagree": 0, "too_close_to_tell": 3}, "mean_difference": 0.134, "mean_absolute_difference_as_percent_of_the_mean_size": 2.9, "mean_absolute_difference_in_changes_between_members_as_percent_of_their_mean_size": 3.9}}}, {"quantity": "the energy that passivation takes up, in eV, with atoms exchanged with their elements and the Fermi level at mid-gap in Si"}, {"quantity": "the level +2/+1 with the passivant, in eV over the valence edge of Si"}, {"quantity": "the level +2/0 with the passivant, in eV over the valence edge of Si"}, {"quantity": "the level +1/0 with the passivant, in eV over the valence edge of Si"}, {"quantity": "the level 0/−1 with the passivant, in eV over the valence edge of Si"}, {"quantity": "the level 0/−2 with the passivant, in eV over the valence edge of Si"}, {"quantity": "the level −1/−2 with the passivant, in eV over the valence edge of Si"}, {"quantity": "the level +1/−1 with the passivant, in eV over the valence edge of Si"}]}